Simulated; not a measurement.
{"molecule": "Hf(NEtMe)4", "what": "The cross section and rate for the ionisation of tetrakis(ethylmethylamido)hafnium (TEMAH) by electrons, with its polarisability, in the gas", "formula": "C12H32HfN4", "ligands": {"NEtMe": "ethylmethylamido"}, "about": "Each species is calculated as one molecule in vacuum, in its lowest form found. Molecules are chosen to fill series, and some have never been made.", "series": ["The ions of M(NEtMe)4, in the gas", "The ions of HfX4, in the gas", "The ions of HfCl₄₋ₙ(NEtMe)ₙ, in the gas", "The ions of Hf(NMe2)₄₋ₙ(NEtMe)ₙ, in the gas", "The ions of Hf(NEtMe)ₙ, in the gas"], "method": {"structure": "The lowest form found of the neutral, a singlet, from starts that the learned potential OrbMol-v2 proposed. It was relaxed in ωB97X-D3(BJ), in PySCF.", "cross_section": "The binary-encounter-Bethe (BEB) model of Kim and Rudd (Phys. Rev. A 50, 3954), a formula with no fitted constant, on the binding and kinetic energies of Hartree–Fock orbitals from PySCF 2.15.1. Those are in def2-TZVP. The level with the largest share (90%) of the orbital that ωB97X-D3(BJ)'s ion lacks is moved to ωB97M-V's vertical ionisation energy, as is any that lies above that, and the others keep Hartree–Fock's energies, which are often too deep. The rates depend strongly on those levels, so they're rougher than the peak. It's the total over all the ions that a collision gives, but leaves out excitation followed by autoionisation. Orbitals of like energies are listed together. Atoms beyond Ne have that basis uncontracted, and SBKJC core potentials, after Huo and Kim (Chem. Phys. Lett. 319, 576). Ionisation from those cores is left out.", "on_G₀W₀'s_levels": "The same sum, on ωB97X-D3(BJ)'s orbitals in that basis, with their binding energies from PySCF's G₀W₀ (density-fitted, by analytic continuation), and with no level moved. Each estimates a band of the photoelectron spectrum, without spin–orbit coupling, though beyond about 20 eV a real band often breaks up into satellites. Levels that DFT puts deeper than 40 eV only keep DFT's energies, and are marked so. A level's make-up is Löwdin's, in the free atoms' orbitals.", "dipole_and_polarisability": "ωB97M-V without its VV10 term, in PySCF, with all electrons in x2c-TZVPPall and diffuse functions. The polarisability is the electronic part alone, from the dipole in small static fields."}, "checks_against_measurements": ["On 1 measured peak cross section of a transition metal's compound, BEB on Hartree–Fock's levels is off by 0.30 Å² (2.0%), but that is too few to judge. BEB on G₀W₀'s levels is off by 9.7%.", "The rates, and the cross sections away from the peak, aren't checked.", "On 23 measured first photoelectron bands of transition metals' compounds (mostly closed shells), G₀W₀ is off by a mean of 0.25 eV (2.6%) and at most 0.7 eV, which passes the limit of 5% that was set beforehand. Their deeper levels aren't checked.", "On 16 measured polarisabilities (of hydrides, halides, three metallocenes and OsO4), ωB97M-V is off by a mean of 0.31 Å³ (3.6%), which passes the limit of 6% that was set beforehand, as do its trends. It had no case like this one, so this counts as unchecked."], "vertical_ionisation_energy_eV": {"ωB97M-V": 7.4, "PBE0-D3(BJ)": 6.93, "r²SCAN-D4": 6.58, "B2GP-PLYP-D3(BJ)": 7.35}, "Hartree–Fock_orbitals_[binding_eV,kinetic_eV,electrons]": [[8.8, 41.3, 4, "moved to the ionisation energy"], [9.3, 39.1, 4], [11.9, 41.2, 6], [12.3, 39.3, 2], [13.1, 33.8, 10], [13.5, 30.3, 4], [13.7, 31.0, 2], [14.2, 30.6, 4], [14.6, 28.2, 4], [14.8, 31.9, 4], [15.3, 26.5, 4], [15.7, 30.8, 4], [16.3, 30.0, 4], [16.7, 29.5, 8], [17.2, 25.9, 6], [17.6, 24.6, 2], [21.3, 37.6, 6], [21.7, 36.4, 2], [24.1, 37.5, 8], [27.1, 37.0, 8], [31.7, 45.9, 8], [44.0, 42.8, 6], [80.5, 33.1, 2], [305.7, 436.0, 24], [422.0, 601.9, 8]], "BEB_cross_section_Å²": {"8 eV": 0.266, "10 eV": 1.37, "12 eV": 2.79, "15 eV": 6.45, "20 eV": 16.0, "30 eV": 30.6, "50 eV": 43.0, "70 eV": 45.8, "100 eV": 44.8, "200 eV": 35.7, "500 eV": 21.0, "1000 eV": 12.7}, "its_peak": {"eV": 76, "Å²": 45.9}, "BEB_rate_coefficient_for_Maxwellian_electrons_m³_per_s": {"kT = 2 eV": {"value": 1.8e-15, "with_the_methods'_highest_and_lowest_ionisation_energies": [1.8e-15, 2.7e-15]}, "kT = 3 eV": {"value": 1.1e-14, "with_the_methods'_highest_and_lowest_ionisation_energies": [1.1e-14, 1.4e-14]}, "kT = 5 eV": {"value": 6.2e-14, "with_the_methods'_highest_and_lowest_ionisation_energies": [6.2e-14, 7e-14]}, "kT = 10 eV": {"value": 3.1e-13, "with_the_methods'_highest_and_lowest_ionisation_energies": [3.1e-13, 3.3e-13]}}, "on_G₀W₀'s_levels": {"G₀W₀_levels_[binding_eV,kinetic_eV,electrons,make-up]": [[7.6, 42.5, 4, "73% N 2p"], [8.2, 39.9, 4, "62% N 2p"], [10.6, 43.2, 4, "41% N 2p, 24% C 2p"], [10.7, 41.7, 2, "40% N 2p, 24% C 2p"], [11.1, 40.6, 2, "40% N 2p, 25% C 2p"], [12.2, 34.2, 10, "55% C 2p, 33% H 1s"], [12.6, 31.5, 4, "56% C 2p, 36% H 1s"], [12.8, 31.8, 2, "59% C 2p, 32% H 1s"], [13.2, 31.4, 4, "52% C 2p, 36% H 1s"], [13.7, 30.6, 8, "58% C 2p, 30% H 1s"], [14.2, 27.0, 4, "58% C 2p, 33% H 1s"], [14.4, 31.5, 4, "56% C 2p, 20% H 1s"], [14.9, 30.2, 4, "56% C 2p, 21% H 1s"], [15.3, 30.2, 8, "54% C 2p, 21% H 1s"], [15.7, 26.4, 6, "56% C 2p, 24% H 1s"], [16.0, 24.7, 2, "55% C 2p, 24% H 1s"], [18.9, 38.2, 8, "30% H 1s, 28% C 2p"], [21.2, 38.6, 8, "38% C 2s, 32% H 1s"], [23.6, 38.0, 8, "52% C 2s, 26% H 1s"], [26.7, 46.4, 8, "38% N 2s, 31% C 2s"], [39.1, 42.7, 6, "96% Hf 5p"], [71.9, 33.5, 2, "96% Hf 5s", "DFT's"], [279.7, 435.5, 24, "99% C 1s", "DFT's"], [391.0, 601.4, 8, "100% N 1s", "DFT's"]], "BEB_cross_section_Å²": {"8 eV": 0.149, "10 eV": 1.67, "12 eV": 3.65, "15 eV": 9.01, "20 eV": 20.7, "30 eV": 37.2, "50 eV": 50.3, "70 eV": 52.8, "100 eV": 51.0, "200 eV": 40.1, "500 eV": 23.4, "1000 eV": 14.1}, "its_peak": {"eV": 72, "Å²": 52.8}, "BEB_rate_coefficient_for_Maxwellian_electrons_m³_per_s": {"kT = 2 eV": 2.2e-15, "kT = 3 eV": 1.4e-14, "kT = 5 eV": 8e-14, "kT = 10 eV": 3.8e-13}, "agreement": "Its first level, at 7.62 eV, is 3% above ωB97M-V's vertical ionisation energy without its spin–orbit shift. Its peak is 15% above that on Hartree–Fock's levels, and its rate at kT = 3 eV is 30% above theirs."}, "in_ωB97M-V": {"dipole_moment_D": 0.17, "mean_polarisability_Å³": 34.1}, "atoms_in_ωB97X-D3(BJ)_Å": "Hf 0.000 0.000 0.000; C 1.003 -1.014 -2.866; C 0.675 0.470 -3.004; N 0.202 1.051 -1.762; C -0.200 2.433 -1.928; H 1.743 -1.191 -2.066; H 0.104 -1.603 -2.627; H 1.431 -1.409 -3.800; H -0.086 0.597 -3.803; H 1.576 1.014 -3.359; H -0.562 2.854 -0.978; H 0.638 3.068 -2.280; H -1.021 2.538 -2.667; C -3.297 1.888 1.950; C -2.154 0.894 2.167; N -0.963 1.170 1.384; C -0.272 2.390 1.759; H -3.580 1.931 0.886; H -3.015 2.906 2.263; H -4.186 1.597 2.533; H -1.900 0.868 3.248; H -2.503 -0.121 1.912; H -0.830 3.309 1.494; H 0.704 2.451 1.243; H -0.062 2.430 2.847; C -2.843 -0.619 -1.286; C -2.282 -1.952 -0.801; N -0.986 -1.806 -0.163; C -0.412 -3.090 0.185; H -2.200 -0.172 -2.062; H -2.928 0.107 -0.460; H -3.849 -0.746 -1.712; H -3.003 -2.422 -0.099; H -2.209 -2.647 -1.665; H 0.575 -2.964 0.655; H -0.271 -3.734 -0.708; H -1.053 -3.653 0.893; C 2.408 -0.039 3.172; C 1.874 -0.945 2.060; N 1.878 -0.353 0.730; C 3.191 -0.086 0.189; H 2.327 -0.535 4.152; H 1.834 0.899 3.209; H 3.467 0.214 3.014; H 0.831 -1.223 2.315; H 2.440 -1.900 2.056; H 3.813 -1.004 0.147; H 3.756 0.665 0.774; H 3.103 0.307 -0.836", "run_times": ["ωB97X-D3(BJ) relaxations of a neutral species, with its vibrations, and its single points in four functionals and with spin–orbit coupling, and its ions at that structure, its Hartree–Fock orbitals and its dipole in small fields, in PySCF (49 atoms): 6,421 s on 32 vCPUs (AMD EPYC).", "ωB97X-D3(BJ) single points of a neutral and its cation, with the neutral's Hartree–Fock orbitals and G0W0 levels, in PySCF (49 atoms): 1,807 s on 60 vCPUs (Intel Xeon)."]}